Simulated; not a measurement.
{"molecule": "W(OH)4", "what": "The cross section and rate for the ionisation of tetrahydroxotungsten by electrons, with its polarisability, in the gas", "formula": "H4O4W", "ligands": {"OH": "hydroxo"}, "about": "Each species is calculated as one molecule in vacuum, in its lowest form found. Molecules are chosen to fill series, and some have never been made.", "series": ["The ions of M(OH)4, in the gas", "The ions of WX4, in the gas", "The ions of WF₄₋ₙ(OH)ₙ, in the gas", "The ions of WCl₄₋ₙ(OH)ₙ, in the gas", "The ions of W(OH)ₙ, in the gas"], "method": {"structure": "The lowest form found of the neutral, a singlet, from starts that the learned potential OrbMol-v2 proposed. It was relaxed in ωB97X-D3(BJ), in PySCF.", "cross_section": "The binary-encounter-Bethe (BEB) model of Kim and Rudd (Phys. Rev. A 50, 3954), a formula with no fitted constant, on the binding and kinetic energies of Hartree–Fock orbitals from PySCF 2.15.1. Those are in def2-TZVP. The level with the largest share (99%) of the orbital that ωB97X-D3(BJ)'s ion lacks is moved to ωB97M-V's vertical ionisation energy, as is any that lies above that, and the others keep Hartree–Fock's energies, which are often too deep. The rates depend strongly on those levels, so they're rougher than the peak. It's the total over all the ions that a collision gives, but leaves out excitation followed by autoionisation. Orbitals of like energies are listed together. Atoms beyond Ne have that basis uncontracted, and SBKJC core potentials, after Huo and Kim (Chem. Phys. Lett. 319, 576). Ionisation from those cores is left out.", "on_G₀W₀'s_levels": "The same sum, on ωB97X-D3(BJ)'s orbitals in that basis, with their binding energies from PySCF's G₀W₀ (density-fitted, by analytic continuation), and with no level moved. Each estimates a band of the photoelectron spectrum, without spin–orbit coupling, though beyond about 20 eV a real band often breaks up into satellites. Levels that DFT puts deeper than 40 eV only keep DFT's energies, and are marked so. A level's make-up is Löwdin's, in the free atoms' orbitals.", "dipole_and_polarisability": "ωB97M-V without its VV10 term, in PySCF, with all electrons in x2c-TZVPPall and diffuse functions. The polarisability is the electronic part alone, from the dipole in small static fields."}, "checks_against_measurements": ["On 1 measured peak cross section of a transition metal's compound, BEB on Hartree–Fock's levels is off by 0.30 Å² (2.0%), but that is too few to judge. BEB on G₀W₀'s levels is off by 9.7%.", "The rates, and the cross sections away from the peak, aren't checked.", "On 23 measured first photoelectron bands of transition metals' compounds (mostly closed shells), G₀W₀ is off by a mean of 0.25 eV (2.6%) and at most 0.7 eV, which passes the limit of 5% that was set beforehand. Their deeper levels aren't checked.", "On 16 measured polarisabilities (of hydrides, halides, three metallocenes and OsO4), ωB97M-V is off by a mean of 0.31 Å³ (3.6%), which passes the limit of 6% that was set beforehand, as do its trends. It had no case like this one, so this counts as unchecked."], "vertical_ionisation_energy_eV": {"ωB97M-V": 7.4, "PBE0-D3(BJ)": 7.16, "r²SCAN-D4": 6.97, "B2GP-PLYP-D3(BJ)": 7.21, "CCSD(T)": 7.33}, "Hartree–Fock_orbitals_[binding_eV,kinetic_eV,electrons]": [[8.7, 42.7, 2, "moved to the ionisation energy"], [13.1, 63.3, 2], [13.4, 61.4, 2], [14.0, 59.2, 4], [14.4, 58.9, 2], [14.8, 55.9, 4], [16.1, 51.1, 2], [17.7, 58.5, 2], [18.2, 55.5, 2], [20.0, 51.0, 4], [35.5, 75.3, 6], [36.2, 72.3, 2], [55.6, 49.9, 6], [95.9, 36.8, 2], [559.4, 794.4, 8]], "BEB_cross_section_Å²": {"8 eV": 0.131, "10 eV": 0.587, "12 eV": 0.99, "15 eV": 1.74, "20 eV": 3.9, "30 eV": 7.46, "50 eV": 10.7, "70 eV": 11.7, "100 eV": 11.9, "200 eV": 10.1, "500 eV": 6.27, "1000 eV": 3.89}, "its_peak": {"eV": 88, "Å²": 12.0}, "BEB_rate_coefficient_for_Maxwellian_electrons_m³_per_s": {"kT = 2 eV": {"value": 6.1e-16, "with_the_methods'_highest_and_lowest_ionisation_energies": [6.1e-16, 8.1e-16]}, "kT = 3 eV": {"value": 3.2e-15, "with_the_methods'_highest_and_lowest_ionisation_energies": [3.2e-15, 3.9e-15]}, "kT = 5 eV": {"value": 1.6e-14, "with_the_methods'_highest_and_lowest_ionisation_energies": [1.6e-14, 1.8e-14]}, "kT = 10 eV": {"value": 7.8e-14, "with_the_methods'_highest_and_lowest_ionisation_energies": [7.8e-14, 8.3e-14]}}, "on_G₀W₀'s_levels": {"G₀W₀_levels_[binding_eV,kinetic_eV,electrons,make-up]": [[7.0, 40.4, 2, "69% W 5d, 24% W 6s"], [11.4, 65.5, 2, "97% O 2p"], [11.7, 63.2, 2, "99% O 2p"], [12.2, 60.6, 4, "94% O 2p"], [12.6, 60.1, 2, "93% O 2p"], [13.1, 56.0, 4, "76% O 2p, 22% W 5d"], [14.2, 50.4, 2, "72% O 2p, 26% W 5d"], [16.2, 61.2, 2, "75% O 2p"], [16.6, 57.8, 2, "77% O 2p"], [18.2, 52.2, 4, "66% O 2p"], [30.4, 76.0, 6, "75% O 2s"], [30.9, 72.9, 2, "71% O 2s"], [49.2, 50.4, 2, "99% W 5p", "DFT's"], [50.3, 49.7, 4, "96% W 5p", "DFT's"], [85.7, 37.3, 2, "97% W 5s", "DFT's"], [523.1, 793.8, 8, "100% O 1s", "DFT's"]], "BEB_cross_section_Å²": {"8 eV": 0.251, "10 eV": 0.774, "12 eV": 1.27, "15 eV": 2.81, "20 eV": 5.64, "30 eV": 9.63, "50 eV": 13.2, "70 eV": 14.2, "100 eV": 14.2, "200 eV": 11.8, "500 eV": 7.23, "1000 eV": 4.46}, "its_peak": {"eV": 82, "Å²": 14.3}, "BEB_rate_coefficient_for_Maxwellian_electrons_m³_per_s": {"kT = 2 eV": 8.9e-16, "kT = 3 eV": 4.7e-15, "kT = 5 eV": 2.3e-14, "kT = 10 eV": 1e-13}, "agreement": "Its first level, at 7.03 eV, is 4% below ωB97M-V's vertical ionisation energy without its spin–orbit shift. Its peak is 20% above that on Hartree–Fock's levels, and its rate at kT = 3 eV is 45% above theirs."}, "in_ωB97M-V": {"dipole_moment_D": 0.04, "mean_polarisability_Å³": 9.68}, "atoms_in_ωB97X-D3(BJ)_Å": "W 0.000 0.000 0.000; O 0.727 -0.029 -1.726; H 0.369 -0.373 -2.544; O 1.648 -0.475 0.754; H 2.090 -0.146 1.536; O -1.342 1.243 -0.405; H -1.283 2.175 -0.614; O -1.038 -0.739 1.374; H -1.209 -1.653 1.600", "run_times": ["ωB97X-D3(BJ) relaxations of a neutral species, with its vibrations, and its single points in four functionals and with spin–orbit coupling, and its ions at that structure, its Hartree–Fock orbitals and its dipole in small fields, in PySCF (9 atoms): 511 s on 8 vCPUs (AMD EPYC).", "ωB97X-D3(BJ) single points of a neutral and its cation, with the neutral's Hartree–Fock orbitals and G0W0 levels, in PySCF (9 atoms): 44 s on 4 vCPUs (Intel Xeon)."]}